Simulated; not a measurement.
{"material": "LaCuSb2", "space_group": "P4/nmm (129)", "method": "Plane-wave PAW DFT in our DFT code, on a perfect, fully ordered crystal, which may really be disordered, or stable only at another pressure or temperature. The main method, r²SCAN, relaxed it at 0 K within its space group, and searched its primitive cell for a lower electronic or magnetic state. Its Fermi surface is in r²SCAN, PBEsol, LAK (the meta-GGA of Lebeda, Aschebrock and Kümmel), HSE06 and r²SCAN with spin–orbit coupling, all from that structure and any moments, with no further search. Spin–orbit coupling is left out unless it's named. The interpolated bands were cut into sheets at a row of energies, for a thermal mean at 295 K, and Chambers's formula was summed over the electrons' semiclassical orbits on them, without magnetic breakdown. Except in any section on phonons, the scattering isn't calculated. Every state is assumed to have either the same mean free path λ or the same relaxation time, whose size then cancels from the weak-field Hall coefficient. In r²SCAN, PBEsol, LAK, HSE06 and r²SCAN with spin–orbit coupling the sheets are the program's coarser ones, since the run with the usual ones failed. The Hall tensors for assumed scattering in r²SCAN, PBEsol, LAK, HSE06 and r²SCAN with spin–orbit coupling, at 295 K, and any bands' parts of them, come instead from further runs, in which our own code summed the weak-field limit of Chambers's formula over the sheets' triangles, with no orbits. Those sheets were cut at the usual accuracy, though in r²SCAN with spin–orbit coupling without the program's optional refinement.", "definitions": "The Hall tensor R is that of E = (R B) × J, and is negative for electrons. Its mean is a third of its trace. The Hall density is 1/|eR|, from that mean, and counts the carriers only for a single round pocket. ρλ is the resistivity times an equal path, and its mean is that of the mean conductivity. The Hall mobility is the size of the mean R over the mean resistivity, so in an anisotropic metal it mixes directions. It's left out where the anisotropy is extreme, or puts it above the mobility for every choice of axes. The ballistic conductance is per area of the named plane. x lies along a, y in the plane of a and b, and z at right angles to both.", "tests": "Our tests, as shares of a Hall tensor's largest component (or of 0.5e-10 m³/C, if that is more), for assumed scattering: in the main method, finer meshes and sheets moved about 4,000 metals' tensors at 0 K by a median 0.3%, about one in 100 by over 10%, and the worst by 56%. Our own sum over the triangles stands in for the orbits where the usual sheets failed, where ρλ differs over tenfold between directions, or where the tensors at 0 and 295 K lie very far apart. In PBEsol, VASP with BoltzTraP2 repeated 131 cells of up to 8 atoms within a median 2.5% for equal paths and 5% for equal times, though a tenth were over about 20% off, and the worst 73%. The finer settings moved the mean transverse magnetoresistance at 100 T nm by a median 0.3% of itself and up to 20%, where it's over 0.001%. HSE06's k-mesh is twice as coarse as the others', and neither it nor the phonons' meshes were tested.", "lab_check": "Our Hall coefficients missed their lab check, which was fixed beforehand for equal paths. In 15 nonmagnetic compounds at room temperature, two of them silicides and none an aluminide, the main method's differed from the measured ones by a median 59%, with one sign wrong, and 5 of 14 elements' signs were wrong too. For equal times the compounds' differed by 57%, with no sign wrong. With the phonons' own scattering they differed by 39%, with no sign wrong, in the 14 that gave a value. Most of the measurements are of films or were read off figures, and three doubtful ones were left out. Other studies of three of our worst misses, which we looked for only afterwards, differ from those used by up to tenfold and lie nearer to ours, so these figures may overstate our errors up to twofold.", "series": ["Crystals in P4/nmm with 2 Cu, 2+2 Sb and 2 X in the primitive cell: Hall coefficients", "Crystals in P4/nmm with 2 La, 2+2 Sb and 2 X in the primitive cell: Hall coefficients"], "doubts": ["Dispersion may matter to its structure, and was left out, so any weakly bound layers or chains may lie too far apart.", "Some of these results are doubtful; see the notes after them."], "with_the_phonons'_scattering": "Its phonons weren't calculated, so its stability is unchecked too.", "Hall_coefficient_at_295_K_for_assumed_scattering_1e-10_m3_C": {"r²SCAN": {"equal_mean_free_paths": {"field along a": 10.8, "field along c": 5.78, "mean": 9.12}, "equal_relaxation_times": {"field along a": -4.18, "field along c": 1.16, "mean": -2.4}}, "PBEsol": {"equal_mean_free_paths": {"field along a": 11.4, "field along c": 5.28, "mean": 9.33}, "equal_relaxation_times": {"field along a": -3.76, "field along c": 1.06, "mean": -2.15}}, "LAK": {"equal_mean_free_paths": {"field along a": 12.0, "field along c": 5.91, "mean": 9.97}, "equal_relaxation_times": {"field along a": -3.4, "field along c": 1.22, "mean": -1.86}}, "HSE06": {"equal_mean_free_paths": {"field along a": 10.3, "field along c": 6.57, "mean": 9.04}, "equal_relaxation_times": {"field along a": -5.0, "field along c": 1.26, "mean": -2.91}}, "r²SCAN with spin–orbit coupling": {"equal_mean_free_paths": {"field along a": 9.64, "field along c": 4.19, "mean": 7.82}, "equal_relaxation_times": {"field along a": -7.88, "field along c": 0.906, "mean": -4.95}}}, "its_mean_for_equal_paths": {"sign": "All 5 methods with a value have it positive, though they share that assumption.", "range_across_methods_1e-10_m3_C": 2.15, "as_percent_of_their_mean_size": 24.0, "equal_times_give_the_opposite_sign_in": ["r²SCAN", "PBEsol", "LAK", "HSE06", "r²SCAN with spin–orbit coupling"]}, "by_band_in_r²SCAN_for_equal_paths": {"about": "The bands near the Fermi level, upwards in energy, but for those with next to no part. Two that a screw axis sticks together on a face of the zone count as one.", "bands": [{"percent_of_the_conductivity": 0.0, "part_of_the_mean_Hall_coefficient_1e-10_m3_C": 0.033}, {"percent_of_the_conductivity": 35.4, "part_of_the_mean_Hall_coefficient_1e-10_m3_C": 9.87}, {"percent_of_the_conductivity": 64.6, "part_of_the_mean_Hall_coefficient_1e-10_m3_C": -0.787}]}, "magnetoresistance": {"about": "The rise of the resistivity in a field, in % and to no finer than 0.001, for equal paths. It depends only on the field times the path. A mean is over fields and currents along x, y and z. These values have no lab check.", "transverse_mean": {"r²SCAN": {"100 T nm": 1.9, "1000 T nm": 63.0}, "PBEsol": {"100 T nm": 2.4, "1000 T nm": 68.0}, "LAK": {"100 T nm": 1.9, "1000 T nm": 64.0}, "HSE06": {"100 T nm": 1.6, "1000 T nm": 62.0}, "r²SCAN with spin–orbit coupling": {"100 T nm": 1.9, "1000 T nm": 63.0}}, "longitudinal_mean": {"r²SCAN": {"100 T nm": 1.1, "1000 T nm": 21.0}, "PBEsol": {"100 T nm": 1.4, "1000 T nm": 27.0}, "LAK": {"100 T nm": 1.0, "1000 T nm": 20.0}, "HSE06": {"100 T nm": 1.0, "1000 T nm": 23.0}, "r²SCAN with spin–orbit coupling": {"100 T nm": 0.99, "1000 T nm": 22.0}}, "in_r²SCAN_at_100_T_nm": {"field along x": {"current along x": 0.31, "current along y": 0.48, "current along z": 3.6}, "field along y": {"current along x": 0.48, "current along y": 0.31, "current along z": 3.6}, "field along z": {"current along x": 1.6, "current along y": 1.6, "current along z": 2.7}}}, "Fermi_surface": {"r²SCAN": {"rho_lambda_1e-16_ohm_m2": {"along a": 15.5, "along c": 126.0, "mean": 21.9}, "mean_speed_1e5_m_s": 9.79, "ballistic_conductance_1e15_S_m2": {"(001)": 0.103, "(100)": 0.449, "(110)": 0.391, "(101)": 0.418, "(111)": 0.377}}, "PBEsol": {"rho_lambda_1e-16_ohm_m2": {"along a": 15.1, "along c": 107.0, "mean": 21.2}, "mean_speed_1e5_m_s": 9.17, "ballistic_conductance_1e15_S_m2": {"(001)": 0.117, "(100)": 0.46, "(110)": 0.402, "(101)": 0.429, "(111)": 0.388}}, "LAK": {"rho_lambda_1e-16_ohm_m2": {"along a": 15.6, "along c": 122.0, "mean": 22.0}, "mean_speed_1e5_m_s": 9.88, "ballistic_conductance_1e15_S_m2": {"(001)": 0.105, "(100)": 0.446, "(110)": 0.387, "(101)": 0.415, "(111)": 0.373}}, "HSE06": {"rho_lambda_1e-16_ohm_m2": {"along a": 15.5, "along c": 146.0, "mean": 22.1}, "mean_speed_1e5_m_s": 11.2, "ballistic_conductance_1e15_S_m2": {"(001)": 0.0983, "(100)": 0.446, "(110)": 0.39, "(101)": 0.414, "(111)": 0.376}}, "r²SCAN with spin–orbit coupling": {"rho_lambda_1e-16_ohm_m2": {"along a": 16.3, "along c": 143.0, "mean": 23.2}, "mean_speed_1e5_m_s": 9.43, "ballistic_conductance_1e15_S_m2": {"(001)": 0.0959, "(100)": 0.427, "(110)": 0.367, "(101)": 0.397, "(111)": 0.354}}}, "at_0_K": {"Hall_coefficient_1e-10_m3_C": {"r²SCAN": {"equal_mean_free_paths": {"field along a": 9.62, "field along c": 6.26, "mean": 8.5}, "equal_relaxation_times": {"field along a": -3.71, "field along c": 1.18, "mean": -2.08}}}, "largest_change_of_a_component_with_finer_meshes_and_sheets_in_r²SCAN": {"equal_mean_free_paths": {"1e-10_m3_C": 0.039, "percent_of_the_largest_component": 0.4}, "equal_relaxation_times": {"1e-10_m3_C": 0.01, "percent_of_the_largest_component": 0.3}}}, "copper_calculated_likewise": {"Hall_coefficient_at_295_K_1e-10_m3_C": {"with_the_phonons'_scattering": {"r²SCAN": -0.399, "PBEsol": -0.389, "RPBE": -0.477}, "equal_mean_free_paths": {"r²SCAN": -0.357, "PBEsol": -0.358, "LAK": -0.35, "HSE06": -0.375}, "equal_relaxation_times": {"r²SCAN": -0.452, "PBEsol": -0.453, "LAK": -0.444, "HSE06": -0.472}}, "transverse_magnetoresistance_at_100_T_nm_percent": {"r²SCAN": 0.027, "PBEsol": 0.027, "LAK": 0.027, "HSE06": 0.028}}, "structure_in_r²SCAN": {"conventional_cell": {"lengths_A": [4.3701, 4.3701, 10.5319], "angles_deg": [90.0, 90.0, 90.0]}, "primitive_vectors_A": [[4.3701, 0.0, 0.0], [0.0, 4.3701, 0.0], [0.0, 0.0, 10.5319]], "fractional_sites": [["La", 0.5, 0.0, 0.2501], ["La", 0.0, 0.5, 0.7499], ["Cu", 0.0, 0.0, 0.0], ["Cu", 0.5, 0.5, 0.0], ["Sb", 0.0, 0.0, 0.5], ["Sb", 0.5, 0.5, 0.5], ["Sb", 0.5, 0.0, 0.8562], ["Sb", 0.0, 0.5, 0.1438]]}, "notes_on_the_results": {"doubts": ["The mean Hall coefficient's sign depends on the scattering: r²SCAN's for equal paths is the opposite of that for equal times, and so may be wrong.", "In r²SCAN its ρλ differs 8.1-fold between directions, so a polycrystal's Hall coefficient can lie far from this mean."]}, "run_times": ["r²SCAN relaxation of the crystal, with a search for lower electronic states, in our DFT code (8 atoms): 132 s on 32 vCPUs (Intel Xeon).", "r²SCAN Fermi sheets at 295 K, with their orbits in a magnetic field, in our DFT code, in which at least one calculation stopped for want of memory: 112 s on 16 vCPUs (Intel Xeon).", "r²SCAN Fermi sheets at 295 K, with their orbits in a magnetic field, in our DFT code (8 atoms): 85 s on 16 vCPUs (Intel Xeon).", "r²SCAN Fermi sheets at 0 K, with their orbits in a magnetic field, in our DFT code, 2 runs (8 atoms): 23 to 44 s each on 16 vCPUs (AMD EPYC).", "PBEsol Fermi sheets at 295 K, with their orbits in a magnetic field, in our DFT code, in which at least one calculation stopped for want of memory: 46 s on 16 vCPUs (AMD EPYC).", "PBEsol Fermi sheets at 295 K, with their orbits in a magnetic field, in our DFT code (8 atoms): 69 s on 16 vCPUs (Intel Xeon).", "LAK Fermi sheets at 295 K, with their orbits in a magnetic field, in our DFT code, in which at least one calculation stopped for want of memory: 111 s on 16 vCPUs (Intel Xeon).", "LAK Fermi sheets at 295 K, with their orbits in a magnetic field, in our DFT code (8 atoms): 84 s on 16 vCPUs (Intel Xeon).", "HSE06 Fermi sheets at 295 K, with their orbits in a magnetic field, in our DFT code, in which at least one calculation stopped for want of memory: 364 s on 16 vCPUs (Intel Xeon).", "HSE06 Fermi sheets at 295 K, with their orbits in a magnetic field, in our DFT code (8 atoms): 66 s on 16 vCPUs (Intel Xeon).", "r²SCAN with spin–orbit coupling Fermi sheets at 295 K, with their orbits in a magnetic field, in our DFT code, in which at least one calculation stopped for want of memory: 404 s on 16 vCPUs (Intel Xeon).", "r²SCAN with spin–orbit coupling Fermi sheets at 295 K, with their orbits in a magnetic field, in our DFT code (8 atoms): 88 s on 16 vCPUs (Intel Xeon).", "r²SCAN Fermi sheets at 295 K, for the sum over their triangles, in our DFT code (8 atoms): 177 s on 16 vCPUs (Intel Xeon).", "PBEsol Fermi sheets at 295 K, for the sum over their triangles, in our DFT code, 2 runs (8 atoms): 35 to 191 s each on 16 vCPUs (Intel Xeon).", "LAK Fermi sheets at 295 K, for the sum over their triangles, in our DFT code, 2 runs (8 atoms): 25 to 142 s each on 16 vCPUs (AMD EPYC, Intel Xeon).", "HSE06 Fermi sheets at 295 K, for the sum over their triangles, in our DFT code (8 atoms): 196 s on 16 vCPUs (AMD EPYC).", "r²SCAN with spin–orbit coupling Fermi sheets at 295 K, for the sum over their triangles, in our DFT code (8 atoms): 70 s on 16 vCPUs (AMD EPYC)."]}